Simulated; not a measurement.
{"formula": "Cr2Pd9In", "space_group": "P4/mmm", "property": "altermagnetism and spin splitting", "method": {"name": "r²SCAN", "program": "dft", "known_error": "Its classing of a given order agreed with a second analysis for all 137 antiferromagnets in our tests, so it is as sure as the calculated order and structure."}, "notes": ["The remaining notes are on the crystal's structure and ground state.", "r²SCAN puts the magnetic metals Cr, Fe and Co too low in energy beside many of their compounds, so one that has been made can seem unstable, most of all where that element is among its competing phases.", "r²SCAN can give a metal moments that are too large, or that the real one lacks, and can choose the wrong order."], "structure": {"cell": {"a": 3.925, "c": 11.797}, "sites": [["Cr", "2g", 0, 0, 0.3373], ["Pd", "1c", 0.5, 0.5, 0], ["Pd", "2e", 0, 0.5, 0.5], ["Pd", "2h", 0.5, 0.5, 0.3374], ["Pd", "4i", 0, 0.5, 0.174], ["In", "1a", 0, 0, 0]], "relaxed_in": "r²SCAN", "starting_structure": "a calculated one from the Alexandria database"}, "values": {"is_altermagnet": false, "largest_spin_moment_within_a_sphere_μB": 3.4}, "ground_state": {"method": "r²SCAN", "program": "dft", "energy_above_hull_meV_per_atom": 10, "magnetic_order": "antiferromagnetic"}, "notes_on_the_results": {"notes": ["In the calculated order, spins are opposed in all of the Cr–Cr pairs at 3.84 Å and in all at 3.93 Å. The real crystal's pattern can be another.", "It isn't an altermagnet, since a translation takes one spin's atoms to the other's, which makes the two spins' bands the same at every k-point. None of the orders that were searched is one."]}}